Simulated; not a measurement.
{"formula": "SrRh2Al2", "space_group": "P4/nmm", "property": "relaxed structure and formation energy", "method": {"name": "r²SCAN", "program": "dft", "known_error": "On alloys and other crystals with few anions or none in our tests, it missed measured formation enthalpies by 0.05 eV per atom and volumes by 1.5% on average. Its competing phases and elements may have used any of our builds. Put on one zero, their energies agreed within 0.13 meV per atom in nine of ten, but about one magnetic run in fifty ended in another state."}, "notes": ["A learned potential took the relaxation's first steps, and DFT finished it. No distortion of lower symmetry was looked for, except any that an order of spins or orbitals brings, so the crystal may be unstable against one.", "The hull is built from a list of measured and predicted phases of these elements, in the same method. Most of those were relaxed by a learned potential and then loosely by DFT, which in a few left the potential's cell as it was.", "In our tests the cohesive energies of 22 transition metals missed by 0.4 eV per atom on average, and a compound carries its elements' errors in proportion.", "The states at the Fermi level are averaged over about 0.1 eV.", "A label such as Rh1 counts that element's sites, in the structure's order.", "The formation energy is relative to fcc Sr (ferromagnetic in r²SCAN, unlike the real metal; the moments lower that metal by about 8 meV per Sr atom), fcc Rh and fcc Al."], "structure": {"origin_choice": 2, "cell": {"a": 4.349, "c": 10.062}, "sites": [["Sr", "2c", 0.25, 0.25, 0.2391], ["Rh", "2a", 0.75, 0.25, 0], ["Rh", "2c", 0.25, 0.25, 0.624], ["Al", "2b", 0.75, 0.25, 0.5], ["Al", "2c", 0.25, 0.25, 0.8843]], "relaxed_in": "r²SCAN", "before_relaxation": {"source": "a calculated one from the Open Quantum Materials Database", "space_group": "P4/nmm", "origin_choice": 2, "cell": {"a": 4.377, "c": 10.133}, "sites": [["Sr", "2c", 0.25, 0.25, 0.2397], ["Rh", "2a", 0.75, 0.25, 0], ["Rh", "2c", 0.25, 0.25, 0.6251], ["Al", "2b", 0.75, 0.25, 0.5], ["Al", "2c", 0.25, 0.25, 0.8831]]}}, "values": {"formation_energy_eV_per_atom": -0.787, "energy_above_hull_meV_per_atom": 146, "cohesive_energy_eV_per_atom": 4.76, "band_gap_eV": 0.0, "states_at_fermi_level_per_eV_per_atom": 0.42, "unenhanced_sommerfeld_coefficient_mJ_per_K2_per_mol_of_atoms": 0.99, "density_g_per_cm3": 6.06, "volume_Å3_per_atom": 19.03, "magnetic_order": "none", "dimensions_of_bonding": 3, "is_polar": false, "nearest_neighbours_Å": {"Rh–Al": 2.47, "Sr–Rh": 3.24}, "neighbours": {"Sr": "8 Rh (4 at 3.24 and 4 at 3.37 Å) and 8 Al (4 at 3.32 and 4 at 3.41 Å)", "Rh1": "4 Al at 2.47 Å, 4 Rh at 3.07 Å and 4 Sr at 3.24 Å", "Rh2": "5 Al (4 at 2.51 and 1 at 2.62 Å) and 4 Sr at 3.37 Å", "Al1": "4 Rh at 2.51 Å, 4 Al at 3.07 Å and 4 Sr at 3.41 Å", "Al2": "5 Rh (4 at 2.47 and 1 at 2.62 Å) and 4 Sr at 3.32 Å"}, "lowest_mixture_of_other_formulas": [{"formula": "RhAl", "space_group": "Pm-3m", "share_of_atoms": 0.8, "formation_energy_eV_per_atom": -1.167, "structure_is_from": "the Materials Project"}, {"formula": "Sr", "share_of_atoms": 0.2}], "energy_above_that_mixture_meV_per_atom": 146}, "notes_on_the_results": {"notes": ["Another structure of this formula, one built by analogy with a form of SrRh₂Ga₂, in space group Fddd, lies 22 meV per atom below the crystal. That structure has a formation energy of −0.809 eV per atom and 20.3 Å³ per atom, and is listed with 10 atoms in its primitive cell. On its own mesh of k-points, that structure's gap is zero in r²SCAN.", "No lower state came from starting with parallel spins."]}, "run_times": {"relaxation_and_ground_state": ["The learned potential PET-MAD, first guess at the structure, which DFT may not use (10 atoms): 15 s on 4 vCPUs (AMD EPYC).", "r²SCAN single point, 5 runs (10 atoms): from 9 s (192 k-points, light settings) to 23 s (192 k-points, spin-polarised, light settings) on 4 vCPUs (Intel Xeon), summing to 88 s.", "r²SCAN relaxation (10 atoms, 196 k-points, 5 steps): 21 s on 4 vCPUs (Intel Xeon).", "r²SCAN single point with band energies (10 atoms, 256 k-points, bands at 126 k-points): 10 s on 16 vCPUs (Intel Xeon).", "Together these used 11 vCPU-minutes."]}}